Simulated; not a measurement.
{"material": "amorphous Nb₅₁Ge₁₇Ti₁₇La₁₅ oxide", "family": "optical oxide films and glasses", "design": {"base": "Nb", "second": "La", "second_percent": 15, "third": "Ge", "third_percent": 17, "fourth": "Ti", "fourth_percent": 17}, "nominal_atomic_percent": {"Ge": 5.35, "La": 4.72, "Nb": 16.04, "O": 68.55, "Ti": 5.35}, "method": "The learned potential PET-MAD-S 1.6 cooled 6 melts of about 101 atoms (starting temperature 3200 to 3800 K) at 70 to 83 K/ps, with its pressure corrected to DFT's, to 45% of their starting temperature, and then to 300 K in a few ps. r²SCAN+rVV10 then relaxed each glass's atoms and volume at 0 K. Springs kept the hot anions from pairing. So fast a quench leaves more disorder than a real glass has, and the composition may really crystallise or unmix. VASP then calculated the cells in r²SCAN+rVV10 at one k-point, without spin. A cell counts as relaxed if no force is over 0.15 eV/Å. A learned potential proposes how the ions follow a strain or a field, and directions in which it slides are pinned. That can leave one cell's modulus a fifth too high. The moduli are Voigt's averages, an upper bound. Neighbours are counted within 1.32 times the cation's usual distance to its three nearest anions, and their means are over the cations. The mean bond length averages each kind of bond's median. The formation energy is from the elements' crystals and molecules, whose runs had their own cutoff and k-meshes, with no correction. The electrons' responses are plain r²SCAN's. The spectrum is of independent electrons on a finer mesh, with the empty bands raised by HSE06's shift. Tauc's line is fitted where α is 30,000 to 200,000 per cm, and no gap is given where it ends well below the cells' lowest transitions. The index is at 633 nm, from ε∞ in a finite field, with that spectrum's dispersion.", "check_against_measurements": {"summary": "Against measurements on dense films and bulk glasses of oxides and oxynitrides, this method's mean error, and its root-mean-square error in a change, were: density 1% low and 5% (45 cases); Young's modulus 18% low and 21% (29 cases); index 1% high and 3% (34 cases); dielectric constant κ 3% low and 37% (76 cases); Tauc gap 13% low and 23% (31 cases, and 1 with no value). Over amorphous materials of all sorts, they were 1% high and 2% for 50 bond lengths, and 1% high and 13% for 53 coordination numbers. No formation energy or thermal conductivity was compared.", "properties": {"density": {"bar": "met", "least_change_taken_as_resolved": "12%"}, "Young's modulus": {"bar": "missed, with an error in a change of 21% (23% among films), against a bar of 11% and 64% for predicting no change", "least_change_taken_as_resolved": "26%"}, "refractive index": {"bar": "missed, with an error in a change of 4.1% among films, against a bar of 3.5% and 19% for predicting no change", "least_change_taken_as_resolved": "7%"}, "dielectric constant κ": {"bar": "missed, with an error in a change of 37% (45% among films), against a bar of 15% and 90% for predicting no change", "least_change_taken_as_resolved": "57%"}, "Tauc gap": {"bar": "missed, with an error in a change of 23%, against a bar of 9% and 39% for predicting no change", "least_change_taken_as_resolved": "26%"}, "mean bond length": {"bar": "missed, with an error in a change of 2.7% among films, against a bar of 2% and 22% for predicting no change", "least_change_taken_as_resolved": "4%"}, "mean coordination number": {"bar": "missed, with an error in a change of 13% (15% among films), against a bar of 10% and 69% for predicting no change", "least_change_taken_as_resolved": "17%"}}}, "density_g_per_cm3": {"mean": 4.634, "standard_error": 0.022, "cells": 6}, "youngs_modulus_gpa": {"mean": 75.473, "standard_error": 2.509, "cells": 6}, "refractive_index": {"mean": 2.116, "standard_error": 0.013, "cells": 4}, "static_dielectric_constant": {"mean": 20.375, "standard_error": 1.044, "cells": 4}, "tauc_gap_ev": {"mean": 4.287, "standard_error": 0.04, "cells": 4}, "mean_coordination": {"mean": 5.712, "standard_error": 0.046, "cells": 6}, "mean_bond_length_angstrom": {"mean": 2.052, "standard_error": 0.006, "cells": 6}, "formation_energy_ev_per_atom": {"mean": -2.89, "standard_error": 0.014, "cells": 6}, "reuss_lower_bound_on_youngs_modulus_gpa": 66.459, "neighbours": {"Ge": {"O": {"number": 4.312, "median_distance_angstrom": 1.775}}, "La": {"O": {"number": 7.793, "median_distance_angstrom": 2.508}}, "Nb": {"O": {"number": 5.722, "median_distance_angstrom": 1.978}}, "O": {"Ge": {"number": 0.332, "median_distance_angstrom": 1.775}, "La": {"number": 0.543, "median_distance_angstrom": 2.508}, "Nb": {"number": 1.334, "median_distance_angstrom": 1.978}, "Ti": {"number": 0.413, "median_distance_angstrom": 1.912}}, "Ti": {"O": {"number": 5.212, "median_distance_angstrom": 1.912}}}, "spectrum": {"note": "Near and below the gap it includes the defect states that so fast a quench leaves.", "photon_energy_ev": [3.3, 3.8, 4.3, 4.8, 5.3, 5.8, 6.3, 6.8, 7.3], "epsilon_2": [0.0, 0.0, 0.021, 0.847, 2.708, 4.307, 5.002, 5.178, 4.961]}, "notes_on_the_results": {"remarks": ["HSE06's highest filled and lowest empty levels at Γ, which may be a defect's, lie 4.25, 4.32, 4.34, 4.31 eV apart in the cells. It puts the six levels on each side of the gap 1.12 eV further apart, on average, than r²SCAN does.", "Tauc's line is fitted to the cells' mean r²SCAN spectrum of independent electrons, raised by that much, where α is 30,000 to 200,000 cm⁻¹. α first reaches 10,000 cm⁻¹ at 4.45 eV and 100,000 cm⁻¹ at 4.90 eV.", "The cells' own indices are 2.097, 2.148, 2.092, 2.126, and those cells' mean density is 4.619 g/cm³."]}, "run_times": ["melt and quench on the learned potential PET-MAD-S 1.6 (with VASP's single points, to correct its pressure), 6 runs (98 to 102 atoms): 7,006 to 8,616 s each on 4 vCPUs (AMD EPYC).", "r²SCAN+rVV10 relaxation in VASP, 6 runs (98 to 102 atoms): 1,007 to 3,006 s each on 16 vCPUs (AMD EPYC, Intel Xeon).", "r²SCAN response to a field in VASP, 4 runs (101 to 102 atoms): 3,167 to 5,546 s each on 16 vCPUs (AMD EPYC, Intel Xeon).", "r²SCAN response to a field in VASP (again, by damped steps, as the Born charges had missed their sum rule), 2 runs (102 atoms): 7,153 to 9,262 s each on 16 vCPUs (AMD EPYC).", "r²SCAN+rVV10 force constants in VASP, 4 runs (101 to 102 atoms): 1,703 to 2,296 s each on 16 vCPUs (AMD EPYC, Intel Xeon).", "r²SCAN+rVV10 elastic constants in VASP, 6 runs (98 to 102 atoms): 2,196 to 3,712 s each on 16 vCPUs (AMD EPYC).", "HSE06 levels in VASP, 4 runs (101 to 102 atoms): 444 to 575 s each on 16 vCPUs (AMD EPYC, Intel Xeon).", "r²SCAN optical spectrum in VASP, 4 runs (101 to 102 atoms): 1,135 to 1,764 s each on 16 vCPUs (AMD EPYC, Intel Xeon)."]}